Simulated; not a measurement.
{"formula": "Zr3NiCu2", "space_group": "Cmmm", "property": "relaxed structure and formation energy", "method": {"name": "r²SCAN", "program": "dft", "known_error": "On magnetic metals in our tests, it missed measured formation enthalpies by 0.08 eV per atom and volumes by 2% on average. Its competing phases and elements may have used any of our builds. Put on one zero, their energies agreed within 0.13 meV per atom in nine of ten, but about one magnetic run in fifty ended in another state."}, "notes": ["A learned potential took the relaxation's first steps, and DFT finished it. No distortion of lower symmetry was looked for, except any that an order of spins or orbitals brings, so the crystal may be unstable against one.", "The hull is built from a list of measured and predicted phases of these elements, in the same method. Most of those were relaxed by a learned potential and then loosely by DFT, which in a few left the potential's cell as it was.", "In our tests the cohesive energies of 22 transition metals missed by 0.4 eV per atom on average, and a compound carries its elements' errors in proportion.", "The states at the Fermi level are averaged over about 0.1 eV.", "A label such as Zr1 counts that element's sites, in the structure's order.", "The formation energy is relative to ω-Zr (lower in r²SCAN than its usual form), ferromagnetic fcc Ni and fcc Cu.", "Our list of phases has no other structure of this formula, so none was compared."], "caution": "Some of these results are doubtful; see the notes after them.", "structure": {"cell": {"a": 4.584, "b": 13.712, "c": 3.242}, "sites": [["Zr", "2a", 0, 0, 0], ["Zr", "4i", 0, 0.3407, 0], ["Ni", "2c", 0.5, 0, 0.5], ["Cu", "4j", 0, 0.1779, 0.5]], "relaxed_in": "r²SCAN", "before_relaxation": {"source": "a calculated one from the Alexandria database", "space_group": "Cmmm", "cell": {"a": 4.626, "b": 13.904, "c": 3.217}, "sites": [["Zr", "2a", 0, 0, 0], ["Zr", "4i", 0, 0.3397, 0], ["Ni", "2c", 0.5, 0, 0.5], ["Cu", "4j", 0, 0.1765, 0.5]]}}, "values": {"formation_energy_eV_per_atom": -0.178, "energy_above_hull_meV_per_atom": 83, "cohesive_energy_eV_per_atom": 5.1, "band_gap_eV": 0.0, "states_at_fermi_level_per_eV_per_atom": 0.85, "unenhanced_sommerfeld_coefficient_mJ_per_K2_per_mol_of_atoms": 2.0, "density_g_per_cm3": 7.49, "volume_Å3_per_atom": 16.98, "magnetic_order": "antiferromagnetic", "kind_of_order_is_decided_in_this_method": true, "net_moment_μB_per_formula_unit": 0.0, "dimensions_of_bonding": 3, "is_polar": false, "nearest_neighbours_Å": {"Zr–Ni": 2.72, "Zr–Cu": 2.76}, "neighbours": {"Zr1": "4 Ni at 2.81 Å, 4 Cu at 2.93 Å and 6 Zr (4 at 3.17 and 2 at 3.24 Å)", "Zr2": "2 Ni at 2.72 Å, 6 Cu (2 at 2.76 and 4 at 2.82 Å) and 6 Zr (2 at 3.17, 2 at 3.24 and 2 at 3.38 Å)", "Ni": "8 Zr (4 at 2.72 and 4 at 2.81 Å) [cube]", "Cu": "8 Zr (2 at 2.76, 4 at 2.82 and 2 at 2.93 Å) and 4 Cu (2 at 3.03 and 2 at 3.24 Å)"}, "shortest_distances_of_other_pairs_Å": {"Ni–Ni": 3.24, "Ni–Cu": 3.35}, "lowest_mixture_of_other_formulas": [{"formula": "Zr7Cu10", "space_group": "Cmce", "share_of_atoms": 0.436, "formation_energy_eV_per_atom": -0.183, "structure_is_from": "the Materials Project"}, {"formula": "ZrNi", "space_group": "Cmcm", "share_of_atoms": 0.333, "formation_energy_eV_per_atom": -0.456, "structure_is_from": "the Materials Project"}, {"formula": "Zr2Cu", "space_group": "I4/mmm", "share_of_atoms": 0.231, "formation_energy_eV_per_atom": -0.128, "structure_is_from": "the Materials Project"}], "energy_above_that_mixture_meV_per_atom": 83}, "notes_on_the_results": {"notes": ["DFT often gives a metal weak moments that the real one lacks, so this one's may not be real."]}, "run_times": {"relaxation_and_ground_state": ["The learned potential PET-OMat, first guess at the structure, which DFT may not use (6 atoms): 13 s on 4 vCPUs (AMD EPYC).", "r²SCAN single point, 18 runs: from 6 s (6 atoms, 105 k-points, spin-polarised) to 93 s (12 atoms, 160 k-points, spin-polarised, light settings) on 4 vCPUs (AMD EPYC), summing to 10 min.", "r²SCAN single point, 2 runs (12 atoms, spin-polarised): 23 s (432 k-points) and 28 s (192 k-points, light settings) on 16 vCPUs (AMD EPYC).", "r²SCAN relaxation, 2 runs (spin-polarised, 5 steps): 18 s (6 atoms, 384 k-points) and 32 s (12 atoms, 432 k-points) on 16 vCPUs (AMD EPYC).", "r²SCAN single point (12 atoms, 192 k-points, spin-polarised, light settings): 63 s on 16 vCPUs (AMD EPYC).", "r²SCAN single point with band energies (12 atoms, 432 k-points, bands at 214 k-points, spin-polarised): 40 s on 16 vCPUs (AMD EPYC).", "Together these used 96 vCPU-minutes."]}}